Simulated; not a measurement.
{"formula": "BaTiTeO6", "space_group": "P312", "property": "Raman spectrum", "method": {"name": "harmonic modes at Γ, from force constants, Born charges and Raman tensors by perturbation theory in r²SCAN, with Placzek's formula for a powder's areas at 532 nm and 300 K, off resonance", "program": "The DFT code, with our own scripts for the modes, their symmetries and their areas", "known_error": "In our tests on 40 insulators, half of 110 measured Raman lines were met within 1.4%, and nine in ten within 7%; the line of largest area was the one that is measured strongest in 8 of 10 crystals (whose spectra we took from memory), and no efficiency was set against a measured one."}, "notes": ["Strongest means of largest area. Widths aren't calculated, and a narrow line may stand taller.", "Only a few kinds of bond are examined in naming a mode's motion, so it may also stretch others.", "Stability away from Γ wasn't calculated.", "The values leave out spin–orbit coupling.", "The remaining notes are on the crystal's structure and ground state.", "The gap in r²SCAN is typically 20 to 30% too narrow, by our tests."], "caution": "Some of these results are doubtful; see the notes after them.", "structure": {"cell": {"a": 5.233, "c": 5.748}, "sites": [["Ba", "1a", 0, 0, 0], ["Ti", "1d", "1/3", "2/3", 0.5], ["Te", "1f", "2/3", "1/3", 0.5], ["O", "6l", 0.3937, 0.0057, 0.6904]], "relaxed_in": "r²SCAN", "starting_structure": "a calculated one, made by putting other elements into a structure from the Materials Project or the Crystallography Open Database and relaxing it with the learned potential PET-OMat"}, "values": {"lines_allowed_by_symmetry": 11, "strongest_line_cm-1": 693, "strongest_line_percent_of_area": 45, "strongest_line_efficiency_1e-9_per_cm_per_sr": 340, "total_efficiency_1e-9_per_cm_per_sr": 750, "lines": [{"frequency_cm-1": 94, "symmetry": "E", "area_percent_of_strongest": "<1", "kinetic_energy_and_motion": "Ba 66%, Te 16%"}, {"frequency_cm-1": 195, "symmetry": "E", "area_percent_of_strongest": 12, "kinetic_energy_and_motion": "O 99%"}, {"frequency_cm-1": 273, "symmetry": "A1", "area_percent_of_strongest": 6, "kinetic_energy_and_motion": "O 100%"}, {"frequency_cm-1": 317, "symmetry": "E", "area_percent_of_strongest": 10, "kinetic_energy_and_motion": "O 80%"}, {"frequency_cm-1": 365, "symmetry": "E", "area_percent_of_strongest": 7, "kinetic_energy_and_motion": "Ti 63%, Te 20%, O 16%"}, {"frequency_cm-1": 424, "symmetry": "E", "area_percent_of_strongest": 14, "kinetic_energy_and_motion": "O 88%; stretches Ti–O"}, {"frequency_cm-1": 489, "symmetry": "E", "area_percent_of_strongest": 32, "kinetic_energy_and_motion": "O 92%; stretches Ti–O"}, {"frequency_cm-1": 562, "symmetry": "E", "area_percent_of_strongest": 4, "kinetic_energy_and_motion": "O 95%; stretches Te–O"}, {"frequency_cm-1": 661, "symmetry": "A1", "area_percent_of_strongest": 31, "kinetic_energy_and_motion": "O 100%; stretches Ti–O"}, {"frequency_cm-1": 674, "symmetry": "E", "area_percent_of_strongest": 6, "kinetic_energy_and_motion": "O 93%; stretches Te–O"}, {"frequency_cm-1": 693, "symmetry": "A1", "area_percent_of_strongest": 100, "kinetic_energy_and_motion": "O 100%; stretches Te–O"}], "optical_modes_by_where_symmetry_allows_them": {"Raman": "3A1", "infrared": "5A2", "Raman and infrared": "8E"}, "mean_electronic_permittivity": 3.7}, "ground_state": {"method": "r²SCAN", "program": "dft", "energy_above_hull_meV_per_atom": 0, "magnetic_order": "none"}, "notes_on_the_results": {"notes": ["In the vibration at 693 cm⁻¹, with the largest move of an atom taken as 0.1 Å, the first-order changes of length include +0.10 Å for Te–O (1.93 Å long), −0.02 Å for Ti–O (1.97 Å long) and −0.06 Å for Ba–O (2.71 Å long).", "With a least direct gap of only 2.96 eV in r²SCAN, the Raman strengths are rough, and in our test a gap of 1.2 eV gave ZnO the wrong strongest line. They grow fast as a gap narrows, so any error in the gap shows in them, and a laser of 2.33 eV that is near the real gap, or above it, gives other strengths, by resonance.", "Polar modes are given at their transverse frequencies, with only the Raman area that is scattered within about 15 cm⁻¹ of those. Their longitudinal and oblique waves scatter at other frequencies, up to 723 cm⁻¹, and are left out of the lines, the total and the shares."]}, "run_times": {"this_property": ["r²SCAN DFPT Γ-point phonons, permittivity and Born charges with their ground state (9 atoms, 5×5×5 k-mesh, further k-points of its own for the field's response): 22 s on 16 vCPUs (AMD EPYC).", "r²SCAN DFPT Raman tensors and χ⁽²⁾ with their ground state (9 atoms, 100 k-points, further k-points of its own for the field's response): 32 s on 16 vCPUs (AMD EPYC).", "Together these used 14 vCPU-minutes."]}}